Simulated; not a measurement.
{"formula": "Mn6Co5Ru", "space_group": "Immm", "property": "Mössbauer parameters", "of": {"nucleus": "99Ru"}, "method": {"name": "r²SCAN", "program": "dft", "known_error": "In our tests its isomer shifts missed 11 measured ones by 0.06 mm/s on average, of a range of 1.9."}, "notes": ["The parameters are for atoms at rest. Velocities are for the γ ray of 89.4 keV. The coupling is eQVzz, for the excited level's tabulated quadrupole moment Q of +231 mb (Stone, IAEA, INDC(NDS)-0833, 2021).", "The hyperfine field rests on the calculated magnetic order, leaves out its orbital and dipolar parts, which can be as large, and isn't given as a value. In our tests on two oxides, with parallel spins, it was 0.9 and 2.9 times the measured one.", "The isomer shift is against Ru metal, from the density at the nucleus by a straight line that is fitted to the measured shifts of 11 sites. Four of those are complex ions, which we calculated in salts of our own choice. We haven't compared this nucleus's calculated couplings with measured ones.", "The gradients are those of the magnetic state, whose order, uneven filling of the orbitals or slight distortion can give a site a gradient or an asymmetry that the structure's symmetry forbids.", "The remaining notes are on the crystal's structure and ground state.", "r²SCAN puts the magnetic metals Cr, Fe and Co too low in energy beside many of their compounds, so one that has been made can seem unstable, most of all where that element is among its competing phases.", "r²SCAN can give a metal moments that are too large, or that the real one lacks, and can choose the wrong order.", "r²SCAN's large moments on Mn made several metals' volumes over 5% too large in our tests."], "values": {"sites": {"Ru": {"isomer_shift_mm_per_s": 0.14, "quadrupole_coupling_mm_per_s": 0.08, "Vzz_1e21_V_per_m2": 1.04, "asymmetry": 0.29, "Vzz_axis": "along c", "contact_hyperfine_field_T": null}}}, "structure": {"cell": {"a": 4.058, "b": 5.752, "c": 12.173}, "sites": [["Mn", "4g", 0, 0.2405, 0], ["Mn", "8l", 0, 0.2543, 0.3302], ["Co", "2b", 0, 0.5, 0.5], ["Co", "4i", 0, 0, 0.1674], ["Co", "4j", 0.5, 0, 0.335], ["Ru", "2c", 0.5, 0.5, 0]], "relaxed_in": "r²SCAN", "starting_structure": "a calculated one from the Alexandria database"}, "ground_state": {"method": "r²SCAN", "program": "dft", "energy_above_hull_meV_per_atom": 85, "magnetic_order": "ferrimagnetic"}, "notes_on_the_results": {"notes": ["At Ru the calculation gives a contact hyperfine field of −53.1 T, counted as positive along the crystal's net spin moment.", "By Löwdin's projections, Ru's d orbitals hold 7.39 electrons, and dxy + dx²−y² − (dxz + dyz)/2 − dz² is +0.05, with z along the axis of Vzz. These counts move charge from anions to cations, so they compare only between sites with like neighbours, and to about 0.03 electron. A positive imbalance makes Vzz more positive, but uneven p orbitals, which aren't counted, often outweigh it."]}, "run_times": {"this_property": ["r²SCAN single point with electric field gradients, 2 runs (12 atoms, spin-polarised): 53 s (576 k-points) and 69 s (1,296 k-points) on 16 vCPUs (AMD EPYC).", "r²SCAN single point (12 atoms, 576 k-points, spin-polarised): 54 s on 16 vCPUs (AMD EPYC).", "Together these used 47 vCPU-minutes."]}}